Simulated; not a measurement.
{"formula": "Cs3Pu4Br12", "space_group": "Immm", "property": "band gap", "method": {"name": "HSE06, without phonons or spin–orbit coupling", "program": "dft"}, "notes": ["HSE06 exaggerates a metal's splitting of the spins, and can make a half-metal of one that really has no such gap, or no moments.", "The calculation keeps the crystal's symmetry, so it could miss a gap that needs orbitals or charges to order, or atoms to pair.", "The remaining notes are on the crystal's structure and ground state.", "The ground state's moments on plutonium are the spins alone, without the orbital moments that spin–orbit coupling brings. The real moments on plutonium, and their order, may be quite different, and in many such metals they vanish.", "DFT can miss strong correlation in the 5f bands of plutonium, so the real states at the Fermi level may be quite different.", "Without a U, r²SCAN+rVV10 can turn an insulating oxide or halide with moments into a metal.", "r²SCAN+rVV10 can give a metal moments that are too large, or that the real one lacks, and can choose the wrong order."], "caution": "Some of these results are doubtful; see the notes after them.", "values": {"band_gap_eV": 0.0, "gap_of_one_spin_eV": 5.81}, "structure": {"cell": {"a": 11.372, "b": 11.434, "c": 11.74}, "sites": [["Cs", "2a", 0, 0, 0], ["Cs", "2b", 0, 0.5, 0.5], ["Cs", "2c", 0.5, 0.5, 0], ["Pu", "8k", 0.25, 0.25, 0.25], ["Br", "8l", 0, 0.1836, 0.2525], ["Br", "8m", 0.3079, 0, 0.2743], ["Br", "8n", 0.2631, 0.2167, 0]], "relaxed_in": "r²SCAN+rVV10", "starting_structure": "a calculated one from the Alexandria database"}, "ground_state": {"method": "r²SCAN+rVV10", "program": "dft", "energy_above_hull_meV_per_atom": 26, "band_gap_eV": 0.0, "band_gap_with_spin_orbit_eV": 0.0, "magnetic_order": "ferromagnetic"}, "notes_on_the_results": {"notes": ["It is a half-metal in HSE06: the minority spin has a gap of 5.81 eV, with the Fermi level about 4.1 eV above the gap's lower edge.", "In r²SCAN+rVV10 it is a half-metal too.", "The remaining notes are on the crystal's structure and ground state.", "The crystal's relaxation moved far from the starting structure.", "The crystal's relaxation began in space group Im-3 with 19 atoms in the primitive cell, and didn't keep that symmetry.", "A partly filled 5f shell has several states in r²SCAN, and a calculation can end in one that is up to 0.1 eV per atom above the lowest, with another gap and another ranking of the magnetic orders. In our tests, r²SCAN's volumes for metals with moments on plutonium ran from 6% too small to 10% too large. An order of the 5f electrons can distort a crystal far more here than it really does: in our tests it strained a cubic one by 3.5%. In our tests, r²SCAN put plutonium's dihalides, Pu₂Cl₅ and Pu₂Br₅ 50 to 150 meV per atom below mixtures of the metal and the trihalide. That is doubtful, since a study of the phase diagram of Pu and PuCl₃ found no lower chloride (Los Alamos report LADC-5728).", "Spin–orbit coupling takes the ground state's density of states at the Fermi level from 0.61 to 0.76 per eV per atom."], "on_the_method": {"known_error": "In our tests HSE06 and r²SCAN disagreed on which magnets are half-metals, as on Co₂MnSi and Co₂FeSi, and we have no test of one spin's gap against measurement."}}, "run_times": {"this_property": ["HSE06 single point with band energies (19 atoms, 3×3×3 k-mesh, bands at 5 k-points, spin-polarised): 22 min on 32 vCPUs (Intel Xeon).", "PBEsol+U single point, 3 runs (19 atoms, 4 k-points, spin-polarised): 47 s to 2.2 min each on 4 vCPUs (Intel Xeon), summing to 4.3 min.", "PBEsol+U search for the lowest filling of the orbitals (19 atoms, 4 k-points, spin-polarised, light settings): 14 min on 4 vCPUs (Intel Xeon).", "HSE06 single point with band energies, with its SCF unconverged, 2 runs (19 atoms, 3×3×3 k-mesh, bands at 5 k-points, spin-polarised): 3.9 to 5.8 min each on 32 vCPUs (Intel Xeon).", "Together these used 18 vCPU-hours."]}}